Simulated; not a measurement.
{"material": "AlN with Sc on 16.7% of the cation sites, with the dopants in quasi-random arrangement 3, stress-free", "series": ["AlN with 8 Sc on cation sites, in a cell of 48 formula units, stress-free: the dopants' arrangement changes", "AlN with 8 X on cation sites, in a cell of 48 formula units, with the dopants in quasi-random arrangement 3, stress-free: the element X changes", "AlN with n Sc on cation sites, in a cell of 48 formula units, with the dopants in quasi-random arrangement 3, stress-free: the number n changes"], "method": "Plane-wave PAW DFT in our DFT code, with static nuclei, in a neutral periodic cell of 48 formula units, Al40Sc8N48. Structures were searched with the learned potential PET-MAD, which also proposed the steps, and relaxed on r²SCAN+rVV10's forces at the k-point (¼, ¼, ¼). Values in r²SCAN, PBEsol and LDA are each relaxed again in that functional, on its own lattice, and HSE06's are single points on the r²SCAN+rVV10 structures. Energies, gaps and charges are taken on four k-points that include Γ, after a search for lower electronic states, which also tries spin in the main method, and in the others if the gap is narrow. A gap is between the last filled and the first empty level there, a defect's included. The smooth cutoff is centred at 570 eV, or 510 eV in HSE06. The cell's size and c/a are free, and it keeps its hexagonal or cubic shape. The cations are in one fixed quasi-random arrangement. Coordinations are Hoppe's effective ones, with their weighted bond lengths. The layered structure is the wurtzite's own cell, relaxed with each column's mean buckling held at zero, so it needn't be a minimum. Rock salt and zinc blende have a quasi-random arrangement of their own. Two cells' levels are lined up by the mean electrostatic potential at their N atoms. There is no vibrational, surface or interface energy.", "known_errors": ["The checks against measurements give mean differences, for r²SCAN+rVV10 unless another method is named. Our marks were set beforehand. A value's is in brackets, and changes between compositions or stresses have to be within 50% of their size, with 80% going the right way.", "The lattice constant a, against AlScN and GaScN films: 0.8% off on 13 values (mark 1%); the changes are 31% off; 9 of 9 go the right way. This met our marks.", "The ratio c/a, against AlScN, AlBN, GaScN and ZnMgO films: 0.9% off on 20 values (mark 1.5%); the changes are 33% off; 12 of 12 go the right way. This met our marks.", "The HSE06 gap, against AlScN, AlBN, AlYN and ZnMgO films: 12% off on 13 values (mark 10%); the changes are 39% off; 7 of 8 go the right way. This missed our marks.", "The dopant's share past which rock salt is lower than wurtzite, against where it first appears in films: 33% off on 4 values (mark 25%). This missed our marks. It's 49% against 35 to 40% in AlScN, 37% against 58% in ZnMgO, and 19% against 30% in AlCrN.", "Other dopants weren't checked, nor the effects of vacancies or strain.", "VASP's r²SCAN+rVV10 differs by 1% on 7 energies (of 339 meV per formula unit on average).", "In undoped crystals, on 33 energies (of 350 meV per formula unit on average), the differences from the RPA are 3% for r²SCAN+rVV10, 5% for r²SCAN, 9% for PBEsol, 6% for LDA and 4% for HSE06.", "A doped cell's stress-free phases are searched twice, the second time harder. So a lower form may remain.", "Another quasi-random arrangement of the dopants changed 36 energies between phases by 5% on average, and 27 meV per formula unit at most."], "energy_over_the_wurtzite_phase_meV_per_formula_unit": {"layered hexagonal (held flat)": {"r²SCAN+rVV10": 138.4, "r²SCAN": 149.0, "PBEsol": 102.7, "LDA": 95.3, "HSE06": 136.4, "methods_agree_on_the_sign": "yes"}, "rock salt": {"r²SCAN+rVV10": 197.4, "r²SCAN": 241.2, "PBEsol": 110.9, "LDA": 91.8, "HSE06": 195.5, "methods_agree_on_the_sign": "yes"}, "zinc blende": {"r²SCAN+rVV10": 68.2, "r²SCAN": 68.0, "PBEsol": 64.2, "LDA": 65.8, "HSE06": 72.3, "methods_agree_on_the_sign": "yes"}}, "lowest_of_these": {"r²SCAN+rVV10": "wurtzite", "r²SCAN": "wurtzite", "PBEsol": "wurtzite", "LDA": "wurtzite", "HSE06": "wurtzite"}, "changes": {"from": "AlN with Sc on 16.7% of the cation sites, stress-free", "the wurtzite phase's own energy, in meV per formula unit": {"r²SCAN+rVV10": 6.2, "r²SCAN": 6.1, "PBEsol": 4.9, "LDA": 5.1, "HSE06": 6.1, "methods_agree_on_the_sign": "yes"}, "the layered hexagonal (held flat) phase's energy over the wurtzite phase's, in meV per formula unit": {"r²SCAN+rVV10": -4.3, "r²SCAN": -4.3, "PBEsol": -2.6, "LDA": -2.7, "HSE06": -4.2, "methods_agree_on_the_sign": "yes"}, "the rock salt phase's energy over the wurtzite phase's, in meV per formula unit": {"r²SCAN+rVV10": -9.0, "r²SCAN": -8.9, "PBEsol": -7.5, "LDA": -7.8, "HSE06": -8.8, "methods_agree_on_the_sign": "yes"}, "the zinc blende phase's energy over the wurtzite phase's, in meV per formula unit": {"r²SCAN+rVV10": -7.9, "r²SCAN": -7.8, "PBEsol": -6.5, "LDA": -6.8, "HSE06": -8.0, "methods_agree_on_the_sign": "yes"}, "the wurtzite phase's gap, in eV": {"r²SCAN+rVV10": 0.08, "r²SCAN": 0.08, "PBEsol": 0.06, "LDA": 0.07, "HSE06": 0.07, "methods_agree_on_the_sign": "yes"}, "the wurtzite phase's last filled and first empty levels, in eV": {"HSE06": [-0.01, 0.05]}}, "phases": {"wurtzite": {"search": "PET-MAD relaxed 51 starts, of which 51 kept this phase, and r²SCAN+rVV10 refined 2.", "r²SCAN+rVV10": {"a_A": 3.179, "c_A": 5.004, "c_over_a": 1.574, "mean_u": 0.3865, "least_and_most_buckling_of_a_column_A": [0.37, 0.62], "volume_per_cation_site_A3": 21.9, "by_element": {"Al": {"coordination": 4.0, "bond_A": 1.9, "bader_charge_e": 2.5}, "Sc": {"coordination": 4.0, "bond_A": 2.057, "bader_charge_e": 1.88}, "N": {"coordination": 3.9, "bond_A": 1.916, "bader_charge_e": -2.39}}}, "r²SCAN": {"a_A": 3.183, "c_A": 5.014}, "PBEsol": {"a_A": 3.186, "c_A": 5.005}, "LDA": {"a_A": 3.161, "c_A": 4.961}, "gap_eV": {"r²SCAN+rVV10": 4.34, "r²SCAN": 4.36, "PBEsol": 3.8, "LDA": 3.8, "HSE06": 5.23}}, "layered hexagonal (held flat)": {"r²SCAN+rVV10": {"a_A": 3.361, "c_A": 4.209, "c_over_a": 1.253, "mean_u": 0.5, "least_and_most_buckling_of_a_column_A": [0.0, 0.0], "volume_per_cation_site_A3": 20.58, "by_element": {"Al": {"coordination": 4.6, "bond_A": 1.961, "bader_charge_e": 2.52}, "Sc": {"coordination": 4.9, "bond_A": 2.091, "bader_charge_e": 1.88}, "N": {"coordination": 4.6, "bond_A": 1.978, "bader_charge_e": -2.41}}}, "r²SCAN": {"a_A": 3.364, "c_A": 4.216}, "PBEsol": {"a_A": 3.369, "c_A": 4.206}, "LDA": {"a_A": 3.344, "c_A": 4.165}, "gap_eV": {"r²SCAN+rVV10": 2.62, "r²SCAN": 2.63, "PBEsol": 2.19, "LDA": 2.15, "HSE06": 3.52}, "last_filled_and_first_empty_levels'_shifts_from_the_wurtzite_phase_eV": {"HSE06": [1.31, -0.4]}}, "rock salt": {"search": "PET-MAD relaxed 51 starts, of which 51 kept this phase, and r²SCAN+rVV10 refined 2.", "r²SCAN+rVV10": {"a_A": 4.127, "volume_per_cation_site_A3": 17.57, "by_element": {"Al": {"coordination": 5.9, "bond_A": 2.043, "bader_charge_e": 2.54}, "Sc": {"coordination": 5.9, "bond_A": 2.14, "bader_charge_e": 1.89}, "N": {"coordination": 5.9, "bond_A": 2.056, "bader_charge_e": -2.43}}}, "r²SCAN": {"a_A": 4.132}, "PBEsol": {"a_A": 4.131}, "LDA": {"a_A": 4.097}, "gap_eV": {"r²SCAN+rVV10": 2.44, "r²SCAN": 2.46, "PBEsol": 1.94, "LDA": 1.88, "HSE06": 3.29}, "last_filled_and_first_empty_levels'_shifts_from_the_wurtzite_phase_eV": {"HSE06": [1.09, -0.85]}}, "zinc blende": {"search": "PET-MAD relaxed 51 starts, of which 51 kept this phase, and r²SCAN+rVV10 refined 2.", "r²SCAN+rVV10": {"a_A": 4.448, "volume_per_cation_site_A3": 22.0, "by_element": {"Al": {"coordination": 4.0, "bond_A": 1.901, "bader_charge_e": 2.49}, "Sc": {"coordination": 4.0, "bond_A": 2.06, "bader_charge_e": 1.87}, "N": {"coordination": 3.9, "bond_A": 1.918, "bader_charge_e": -2.38}}}, "r²SCAN": {"a_A": 4.454}, "PBEsol": {"a_A": 4.455}, "LDA": {"a_A": 4.419}, "gap_eV": {"r²SCAN+rVV10": 3.56, "r²SCAN": 3.59, "PBEsol": 3.02, "LDA": 3.04, "HSE06": 4.31}, "last_filled_and_first_empty_levels'_shifts_from_the_wurtzite_phase_eV": {"HSE06": [-0.19, -1.11]}}}, "r²SCAN+rVV10_structure_of_the_wurtzite_phase": {"cell_A": [[9.537, 0.0, 0.0], [0.0, 11.013, 0.0], [0.0, 0.0, 10.009]], "fractional_positions": {"Al": "0.9994 0.0001 0.9984; 0.1632 0.2489 0.0007; 0.9992 0.1656 0.2506; 0.1651 0.4114 0.2506; 0.9977 0.9985 0.5030; 0.1642 0.2531 0.5003; 0.0014 0.1657 0.7504; 0.1650 0.4144 0.7505; 0.0043 0.5005 0.9981; 0.1598 0.7475 0.9952; 0.9989 0.6648 0.2519; 0.9998 0.4994 0.5037; 0.1597 0.7468 0.5066; 0.9989 0.6652 0.7509; 0.1664 0.9176 0.7554; 0.3335 0.0078 0.0012; 0.4973 0.2575 0.9976; 0.3340 0.1764 0.2477; 0.4961 0.4181 0.2500; 0.5005 0.2562 0.5040; 0.3319 0.1699 0.7535; 0.4989 0.4181 0.7502; 0.3275 0.4919 0.9984; 0.5068 0.9196 0.2520; 0.3289 0.4955 0.5033; 0.3278 0.6624 0.7529; 0.4970 0.9192 0.7523; 0.8379 0.2529 0.9953; 0.6732 0.0026 0.5083; 0.8371 0.2499 0.5079; 0.6666 0.1722 0.7489; 0.8348 0.4173 0.7523; 0.6658 0.4992 0.9968; 0.8413 0.7451 0.0011; 0.6694 0.6674 0.2503; 0.8330 0.9121 0.2527; 0.6703 0.4970 0.5039; 0.8375 0.7476 0.4996; 0.6728 0.6642 0.7518; 0.8389 0.9123 0.7484", "Sc": "0.1639 0.9191 0.2398; 0.3315 0.0068 0.4956; 0.5004 0.7474 0.9912; 0.3269 0.6596 0.2451; 0.5033 0.7468 0.4988; 0.6731 0.0020 0.9882; 0.6665 0.1652 0.2498; 0.8328 0.4210 0.2451", "N": "0.9837 0.0057 0.1873; 0.1626 0.2467 0.1915; 0.0002 0.1647 0.4435; 0.1624 0.4161 0.4425; 0.0013 0.0001 0.6934; 0.1658 0.2494 0.6910; 0.0003 0.1647 0.9394; 0.1631 0.4113 0.9396; 0.0136 0.5049 0.1877; 0.1518 0.7454 0.1814; 0.9995 0.6633 0.4433; 0.1543 0.9088 0.4468; 0.0008 0.4998 0.6941; 0.1646 0.7508 0.6981; 0.0003 0.6629 0.9385; 0.1683 0.9185 0.9501; 0.3492 0.0114 0.1942; 0.4927 0.2589 0.1862; 0.3338 0.1862 0.4372; 0.5013 0.4208 0.4433; 0.3313 0.0029 0.7025; 0.4977 0.2521 0.6939; 0.3313 0.1722 0.9432; 0.4978 0.4210 0.9384; 0.3289 0.4824 0.1869; 0.5075 0.7555 0.2045; 0.3187 0.6594 0.4523; 0.5142 0.9250 0.4419; 0.3310 0.4971 0.6933; 0.4999 0.7480 0.7125; 0.3176 0.6559 0.9441; 0.4880 0.9250 0.9378; 0.6715 0.9881 0.1933; 0.8444 0.2470 0.1831; 0.6688 0.1697 0.4597; 0.8355 0.4135 0.4538; 0.6694 0.0002 0.7024; 0.8367 0.2508 0.6974; 0.6662 0.1845 0.9393; 0.8361 0.4187 0.9455; 0.6501 0.5077 0.1853; 0.8356 0.7467 0.1930; 0.6825 0.6572 0.4395; 0.8337 0.9154 0.4459; 0.6669 0.4987 0.6942; 0.8347 0.7481 0.6888; 0.6838 0.6603 0.9385; 0.8503 0.9052 0.9353"}}, "run_times": ["one phase's search with PET-MAD, and its r²SCAN+rVV10 relaxations in our DFT code (96 atoms): 151 s on 4 vCPUs (AMD EPYC).", "one phase's search with PET-MAD, and its r²SCAN+rVV10 relaxations in our DFT code, 3 runs (96 atoms): 165 to 267 s each on 8 vCPUs (AMD EPYC, Intel Xeon).", "one phase's search with PET-MAD, and its r²SCAN+rVV10 relaxations in our DFT code, 2 runs (96 atoms): 56 to 73 s each on 16 vCPUs (AMD EPYC).", "one route's r²SCAN+rVV10 relaxations and elastic bands in our DFT code, with starts and steps from PET-MAD (96 atoms): 289 s on 16 vCPUs (AMD EPYC).", "r²SCAN+rVV10 single points in our DFT code, with a search for lower electronic states and Bader charges (96 atoms): 699 s on 8 vCPUs (Intel Xeon).", "the phases, bands and saddle relaxed again in r²SCAN, in our DFT code, with steps from PET-MAD (96 atoms): 912 s on 8 vCPUs (Intel Xeon).", "r²SCAN single points in our DFT code, with a search for lower electronic states (96 atoms): 915 s on 8 vCPUs (Intel Xeon).", "the phases, bands and saddle relaxed again in PBEsol, in our DFT code, with steps from PET-MAD (96 atoms): 604 s on 8 vCPUs (Intel Xeon).", "PBEsol single points in our DFT code, with a search for lower electronic states (96 atoms): 105 s on 8 vCPUs (Intel Xeon).", "the phases, bands and saddle relaxed again in LDA, in our DFT code, with steps from PET-MAD (96 atoms): 628 s on 8 vCPUs (Intel Xeon).", "LDA single points in our DFT code, with a search for lower electronic states (96 atoms): 66 s on 8 vCPUs (Intel Xeon).", "HSE06 single points in our DFT code, with a search for lower electronic states (96 atoms): 996 s on 16 vCPUs (Intel Xeon)."]}